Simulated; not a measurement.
{"formula": "MgV4O10", "space_group": "P-1", "property": "dielectric response", "method": {"name": "r²SCAN+U (U = 1 eV on V) finite displacements for the vibrations and the Born charges, by forces and Berry phases, and HSE06 perturbation theory for the electronic permittivity, at 0 K, in its magnetic order", "program": "dft", "known_error": "In our tests of this method on magnetic insulators in which HSE06 gave a value, most of them with a U, the electronic permittivity was typically 5% from the measured one (12 crystals, whose mean errors reached 10%), and the static one typically 7% (15, many measured at room temperature, whose mean errors reached 21%)."}, "notes": ["Perturbation theory here doesn't take r²SCAN with spin, so the electronic permittivity is HSE06's, on the same structure.", "The indices and the reflectance, at normal incidence, hold well below the gap and above the vibrations, and the polarisability is by Clausius and Mossotti's relation. A single permittivity is a mean over directions, and the single index and the reflectance follow from the mean electronic permittivity. The principal indices are listed lowest first, and the birefringence is their spread.", "Tensors have x along a and y in the plane of a and b, and a Born tensor is that of the atom at its site's listed position, with a row for each direction of the field. An element's sites are numbered in the structure's order.", "The listed frequencies are harmonic, at Γ and transverse, with each degenerate set given once. Stability away from Γ wasn't calculated.", "The remaining notes are on the crystal's structure and ground state.", "r²SCAN+U can choose the wrong magnetic order, or give one to a crystal that really has none.", "A U can give moments to a compound with one d electron that really has none, as it does the metal SrVO₃, and VO₂, whose ions really pair."], "caution": "The crystal's structure or ground state is in some doubt; see the notes after the results.", "values": {"static_permittivity": 7.9, "electronic_permittivity": 3.68, "ionic_permittivity": 4.22, "refractive_index": 1.92, "principal_refractive_indices": [1.726, 1.966, 2.052], "birefringence": 0.325, "reflectance_below_the_gap": 0.099, "electronic_polarisability_Å3_per_formula_unit": 22.8, "static_permittivity_tensor": [[8.47, 0.49, 0.41], [0.49, 5.91, 0.43], [0.41, 0.43, 9.33]], "electronic_permittivity_tensor": [[3.85, 0.23, 0.12], [0.23, 3.04, 0.04], [0.12, 0.04, 4.16]], "born_charges_e": [{"site": "Mg", "mean": 2.74, "tensor": [[2.39, -0.29, 0.68], [0.43, 3.37, 0.23], [0.15, 0.09, 2.47]]}, {"site": "V1", "mean": 3.96, "tensor": [[4.37, 0.67, -0.03], [-0.01, 2.68, 0.06], [-0.14, -0.29, 4.84]]}, {"site": "V2", "mean": 3.87, "tensor": [[4.27, 0.39, 0.48], [0.67, 2.78, -0.05], [0.37, 0.12, 4.54]]}, {"site": "O1", "mean": -1.51, "tensor": [[-1.63, 0.63, -0.44], [0.55, -1.81, 0.45], [-0.5, 0.78, -1.09]]}, {"site": "O2", "mean": -1.85, "tensor": [[-2.55, -0.9, -0.6], [-0.59, -1.79, -0.52], [-0.28, -0.8, -1.2]]}, {"site": "O3", "mean": -1.96, "tensor": [[-0.85, -0.07, -0.45], [-0.04, -0.41, -0.1], [-0.41, -0.03, -4.61]]}, {"site": "O4", "mean": -1.65, "tensor": [[-1.69, -0.96, -0.37], [-1.03, -2.22, -0.39], [-0.44, -0.54, -1.03]]}, {"site": "O5", "mean": -2.24, "tensor": [[-3.11, 0.38, 1.07], [0.23, -0.91, 0.43], [1.32, 0.72, -2.68]]}], "infrared_active_frequencies_cm-1": [150, 157, 190, 217, 236, 257, 264, 289, 327, 356, 383, 389, 410, 421, 494, 536, 645, 753, 899, 938, 987], "permittivity_that_each_adds": [0.14, 0.05, 0.12, 0.08, 0.12, 0.14, 0.19, 0.32, 0.18, 0.05, 0.16, 0.29, 0.18, 0.28, 0.44, 0.19, 0.63, 0.22, 0.3, 0.07, 0.1], "other_optical_frequencies_cm-1": [119, 150, 164, 182, 205, 220, 255, 284, 302, 341, 354, 382, 407, 442, 486, 512, 710, 751, 877, 931, 1001], "highest_polar_longitudinal_frequency_cm-1": 1047}, "structure": {"cell": {"a": 5.635, "b": 5.803, "c": 6.577, "alpha": 91.97, "beta": 103.93, "gamma": 103.05}, "sites": [["Mg", "1a", 0, 0, 0], ["V", "2i", 0.1628, 0.5525, 0.2785], ["V", "2i", 0.3941, 0.658, 0.8359], ["O", "2i", 0.0067, 0.251, 0.7813], ["O", "2i", 0.0582, 0.7199, 0.8083], ["O", "2i", 0.295, 0.574, 0.5392], ["O", "2i", 0.3834, 0.1031, 0.1328], ["O", "2i", 0.3946, 0.5749, 0.1287]], "relaxed_in": "r²SCAN+U (U = 1 eV on V)", "starting_structure": "a calculated one from the Materials Project"}, "ground_state": {"method": "r²SCAN+U", "program": "dft", "energy_above_hull_meV_per_atom": 30, "magnetic_order": "antiferromagnetic"}, "notes_on_the_results": {"notes": ["Of the 4.22 that the ions add to the mean permittivity, 0.63 comes from the vibration at 645 cm⁻¹ (kinetic energy 70% O and 30% V) and 0.44 from that at 494 cm⁻¹ (83% O and 17% V). The lowest vibration that adds 0.1 or more is at 150 cm⁻¹ (52% O and 42% V), and adds 0.14. The polar vibrations' mean frequency, weighted by what each adds and taken over inverse squares, is 341 cm⁻¹.", "The lowest optical vibration's kinetic energy is 55% O and 45% V, and the highest one's 78% O and 22% V.", "The structure's symmetry forbids piezoelectricity.", "For comparison, the crystal was relaxed again and calculated wholly in PBEsol, with a U of 2.4 eV on V. Its volume there is the same. Its gap on the k-mesh is then 1.79 eV. That gives a mean electronic permittivity of 4.34 and a static one of 8.65, with the lowest vibration at 114 cm⁻¹. That relaxation, and any run in PBEsol with phonons or Berry phases, count in this record's times, but not in its values.", "The remaining notes are on the crystal's structure and ground state.", "The crystal's relaxation moved far from the starting structure.", "The crystal's relaxation began in space group P1 with 15 atoms in the primitive cell, and ended within 0.03 Å of the higher symmetry of space group P-1.", "Another structure of this formula, one from the Materials Project in space group P-1 too but with its atoms arranged differently, lies 10 meV per atom below the crystal."]}, "run_times": {"this_property": ["r²SCAN+U finite-difference Γ-point phonons with their ground state (30 atoms, 50 k-points, spin-polarised): 31 min on 16 vCPUs (Intel Xeon).", "r²SCAN+U single point with Berry-phase polarisation, 46 runs (30 atoms, 75 k-points, spin-polarised): 27 s to 2.3 min each on 16 vCPUs (Intel Xeon), summing to 60 min.", "HSE06 single point (30 atoms, 12 k-points, spin-polarised): 6.7 min on 16 vCPUs (Intel Xeon).", "HSE06 DFPT permittivity and Born charges with their ground state (30 atoms, 12 k-points, further k-points of its own for the field's response, spin-polarised): 9.7 min on 32 vCPUs (Intel Xeon).", "PBEsol+U single point, 3 runs (30 atoms, spin-polarised): from 11 s (24 k-points) to 49 s (120 k-points) on 16 vCPUs (Intel Xeon), summing to 71 s.", "PBEsol+U search for the lowest filling of the orbitals (30 atoms, 9 k-points, spin-polarised, light settings): 35 s on 4 vCPUs (Intel Xeon).", "PBEsol+U relaxation (30 atoms, 24 k-points, spin-polarised, 6 steps): 32 s on 16 vCPUs (Intel Xeon).", "PBEsol+U single point with band energies, 3 runs (30 atoms, 120 k-points, spin-polarised): from 27 s (bands at 15 k-points) to 67 s (bands at 37 k-points) on 16 vCPUs (Intel Xeon), summing to 2.7 min.", "PBEsol+U DFPT Γ-point phonons, permittivity and Born charges with their ground state (30 atoms, 50 k-points, further k-points of its own for the field's response, spin-polarised): 4.7 min on 16 vCPUs (Intel Xeon).", "Together these used 34 vCPU-hours."]}}